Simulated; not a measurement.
{"formula": "BaMgAuZn2", "space_group": "Imm2", "property": "optical response and colour of a metal", "method": {"name": "r²SCAN", "program": "dft", "known_error": "In our tests on 21 metals, its reflectance near 633 nm missed the measured one by 4 percentage points in the median, but by 19 to 28 in copper, TiN and AuAl₂, and in an earlier test by 38 in VN."}, "notes": ["The spectrum is that of independent particles, without local fields or spin–orbit coupling. The free electrons' damping isn't calculated, but taken as 0.1 eV. The transitions between bands are smeared by 0.1 eV, and their lifetimes, which would smooth peaks and dips, are left out.", "A reflectance is a flat surface's at normal incidence, and the colour is that of its mirror reflection in daylight. They and ε are means over polarisations. The film is free-standing and has that mean ε, and the sunlight is AM1.5G. The sphere is far smaller than the wavelength, and a value for a range is a mean over photon energy. The dip is the lowest clear local minimum from 390 to 750 nm, and its place is only rough.", "r²SCAN puts the filled d bands of Au too high, so any transitions from them begin too low, in a true metal by some tenths of an eV.", "The lowest plasmon is taken as the first energy at which ε₁ rises through zero with an ε₂ under 2, or under 5 if that zero is sharp. The strongest peak of energy loss can lie far higher. Over 8 eV ε₁ often grazes zero, so the plasmon can be many eV wide, and another zero could have counted. Its energy hasn't been tested against measurement."], "structure": {"cell": {"a": 4.319, "b": 4.537, "c": 12.071}, "sites": [["Ba", "2a", 0, 0, 0], ["Mg", "2b", 0, 0.5, 0.2474], ["Au", "2a", 0, 0, 0.6113], ["Zn", "2a", 0, 0, 0.3791], ["Zn", "2b", 0, 0.5, 0.7505]], "relaxed_in": "r²SCAN", "starting_structure": "a calculated one from the Alexandria database"}, "values": {"unscreened_plasma_energy_of_free_electrons_eV": 5.0, "least_unscreened_plasma_energy_over_polarisations_eV": 4.6, "polarisation_of_plasmon_and_onset": "along a", "lowest_plasmon_eV": 9.21, "interband_onset_eV": null, "reflectance_percent": {"450 nm": 57, "550 nm": 60, "633 nm": 73, "650 nm": 75}, "permittivity_at_633_nm": {"ε1": -13, "ε2": 9.6}, "dip_in_reflectance": {"wavelength_nm": 510, "reflectance_percent": 54}, "interband_ε2": {"0.5 eV": 72, "0.75 eV": 51, "1 eV": 39, "1.25 eV": 27, "1.5 eV": 23, "2 eV": 8.8, "3 eV": 7.8, "5 eV": 4.0}, "plasmonic_quality_−ε1/ε2_at_633_nm": 1.3, "colour_CIELAB": {"L*": 83, "a*": 9, "b*": 4, "C*": 9}, "sunlight_absorbed_by_an_opaque_piece_percent": 29, "daylight_through_a_10_nm_film_percent": 39, "width_of_hyperbolic_range_eV": 0.0, "absorption_of_a_small_sphere_in_water_um2_per_um3": {"400 to 700 nm": 23, "700 to 1350 nm": 4.0}, "mean_interband_ε2_from_800_to_2500_nm": 40}, "ground_state": {"method": "r²SCAN", "program": "dft", "energy_above_hull_meV_per_atom": 75, "magnetic_order": "none"}, "notes_on_the_results": {"notes": ["The free electrons' plasma energy is 5.00 eV (5.3 along a, 5.1 along b and 4.6 along c). The plasmon is given for light polarised along a, where the crystal conducts best. With the transitions between bands, the lowest plasmon lies at 9.21 eV, where that polarisation's ε₁ rises through zero and ε₂, with the free electrons' part, is 1.3.", "Up to 8 eV, the mean ε₂ of the transitions between bands has local peaks of 10 at 2.6 eV, 4.6 at 4.4 eV and 1.9 at 7.4 eV. For light polarised along a, the ε₂ of the transitions between bands is already over 1 at 0.3 eV, the lowest energy that is looked at, so no onset is given. A clear window, in which it stays under 1 just above the plasmon, is looked for only where the plasmon lies under 5 eV.", "At 633 nm, by axis, ε is −13 + 9.7i along a, −8.7 + 8.9i along b and −17 + 10i along c. Depending on the polarisation, it reflects 74% along a, 66% along b and 80% along c, a contrast of 13 points by the unrounded values.", "Between 0.5 and 5 eV, a small sphere of it in water absorbs with its most prominent peak at 3.92 eV, where its cross-section for each volume is 108 μm² per μm³ and ε is −2.3 + 3.0i for the polarisation that absorbs most. The sphere's plasmon needs ε₁ near −3.5 and a small ε₂."]}, "run_times": {"this_property": ["r²SCAN single point with independent-particle optics (5 atoms, 480 k-points, 240-point k-mesh for the optics, 73 bands, k·p interpolation between the k-points): 61 s on 4 vCPUs (AMD EPYC)."]}}